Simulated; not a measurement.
{"material": "amorphous SiO₂/largely crystalline HfO₂ with an oxide layer of 75% Po and 25% Ga", "family": "dipole layers between amorphous silica and largely crystalline hafnia", "design": {"dopant": "Po", "codopant": "Ga", "share": 25}, "added_cations_1e14_per_cm2": {"Ga": 1.81, "Po": 5.44}, "method": "Learned potentials made this structure. NEP89 quenched the two films, and PET-MAD relaxed them, and then, with every mass set to 25 u, melted the middle of the stack at 5000 K, held it at 3200 K for 4.5 ps, cooled it to 1400 K in 9 ps and then to 100 K, and relaxed it. r²SCAN at 500 eV (PAW, Γ point, dipole correction) then relaxed it for up to 12 steps, towards 0.12 eV/Å. Atoms tagged 0 stayed where the potentials put them, and those tagged 2 moved as one body. The undoped stacks' and crystalline oxides' values were calculated beforehand in the DFT code, with the same PAW files. A threshold shift is the vacuum step of a blank, which is the same stack with a layer of HfO₂, less this stack's.", "check_against_measurements": "This method missed its check: for six elements, differences between mean shifts were 0.32 V off, where 0.25 was allowed and predicting no change gives 0.44. That supports a large change's direction, and not its size. The other quantities are unchecked. No measured shift was compared for Ga. No measured shift was compared for Po.", "limits": "There is no silicon channel, gate metal or fixed charge, and the layer was put at the interface by hand. The potentials have no explicit long-range electrostatics. PET-MAD's energies favour large dipoles more than r²SCAN's do, so it probably exaggerates differences between layers. The slab's free faces can set its gap. The melt's height is fixed by an assumed volume for each oxide, which the added thickness mostly repeats.", "note": "This is one small glass. Its step scatters from glass to glass by 0.6 to 1.2 V, depending on the layer, so only the mean of many is a prediction. A state's shares are as the DFT code divides it among the atoms, and another division would give other shares.", "zero_of_the_shifts": "The blank only adds HfO₂ to HfO₂, which should shift nothing, yet its vacuum step lies 0.26 ± 0.05 V from that of the stack with no layer, for an unknown cause. So the zero of these shifts is unsure by about that much, and those from the blank were mostly more negative than the measured ones.", "threshold_shift_of_all_cells_V": {"mean": -0.705, "standard_error": 0.066, "cells": 123, "mean_from_the_stack_with_no_layer": -0.446}, "r2SCAN": {"vacuum_step_hafnia_less_silica_eV": -0.508, "slab_gap_eV": 1.004, "highest_filled_state_shares": {"O": 0.36, "Si": 0.01, "Hf": 0.02, "Po": 0.61, "Ga": 0.0}, "lowest_empty_state_shares": {"O": 0.45, "Si": 0.01, "Hf": 0.01, "Po": 0.52, "Ga": 0.0}, "threshold_shift_V": -0.039, "largest_force_left_eV_per_angstrom": 0.674, "dopants": {"Ga": {"effective_coordination_number": 4.29, "oxygen_bond_angstrom": 1.878, "share_of_its_oxygens_on_Si": 0.22, "share_of_its_oxygens_on_Hf": 0.67}, "Po": {"effective_coordination_number": 3.59, "oxygen_bond_angstrom": 2.115, "share_of_its_oxygens_on_Si": 0.45, "share_of_its_oxygens_on_Hf": 0.45}}, "Si_O_Si_bridges": 40, "oxygens_on_one_Si": 16, "O_O_bonds": 1}, "structure_from_the_learned_potentials": {"cell_angstrom": [10.5, 10.5, 29.0], "elements": "O O Si Si O O O O O Si O O O Si Si Si O O Si O Si O O Si O Si O Si O O O O O O O Si Si O Si O Si Si Si O O O Si Si O Si O O O O Si O O Si O O O O O O Si O O O O O Si O Hf O O O O Hf Hf Hf O O O O O Hf O Hf O Hf O O O O Hf Hf O O Hf O O O Hf Hf Hf O O O O Hf O O Hf O O Hf Hf O O O O O O O O Hf O Hf O O O O Hf O O O Hf Hf O Hf O O Hf O Po O Po O O Ga O O O Po O O Po Po O O Po Ga O O O O O", "tags": "01011100010100111110101100111011011000000010000101000001101110110101001122121222111121212111222212121112122211222112112212211112111212212221121211111111111111111111111", "positions_angstrom": [[4.548, 9.423, 6.056], [9.854, 3.422, 9.174], [1.286, 8.733, 8.665], [0.66, 2.51, 9.563], [9.089, 3.655, 16.883], [3.293, 1.034, 10.397], [8.358, 1.677, 8.226], [8.595, 7.397, 7.52], [8.01, 4.345, 7.332], [4.269, 6.506, 12.683], [7.079, 8.586, 5.567], [0.663, 1.392, 10.758], [4.397, 6.359, 8.443], [4.321, 5.8, 6.947], [8.409, 8.688, 11.383], [6.197, 10.32, 12.711], [8.763, 6.028, 9.624], [7.682, 2.16, 14.961], [3.058, 2.372, 15.213], [0.946, 1.65, 8.208], [9.364, 7.362, 8.921], [2.76, 8.645, 7.978], [5.871, 1.317, 9.448], [10.28, 5.636, 13.396], [8.089, 6.135, 5.34], [7.242, 4.876, 5.987], [3.203, 7.731, 12.432], [4.351, 1.95, 9.565], [7.108, 9.598, 11.593], [6.336, 0.711, 5.084], [9.621, 9.294, 12.25], [3.594, 5.018, 12.892], [6.229, 2.314, 7.124], [8.882, 8.63, 9.831], [6.536, 1.42, 12.552], [0.662, 1.818, 6.598], [0.393, 9.435, 5.99], [3.767, 2.085, 8.058], [6.037, 2.273, 5.526], [2.039, 2.406, 6.022], [8.977, 3.139, 7.795], [6.831, 1.205, 8.124], [1.898, 0.322, 10.89], [0.237, 0.528, 5.692], [6.647, 10.227, 7.503], [4.456, 2.57, 5.385], [3.451, 2.866, 6.641], [3.352, 9.288, 12.9], [1.895, 8.942, 5.549], [2.293, 4.051, 12.836], [9.952, 2.892, 6.513], [6.951, 3.549, 5.015], [3.434, 4.455, 6.923], [9.718, 8.455, 5.397], [8.378, 7.651, 5.932], [4.553, 3.419, 10.31], [1.911, 3.534, 10.028], [3.227, 8.516, 6.404], [3.428, 9.284, 14.538], [2.507, 2.695, 13.698], [4.674, 9.99, 12.293], [3.613, 6.975, 6.076], [8.001, 7.178, 11.858], [9.806, 5.343, 11.901], [6.135, 9.835, 6.006], [7.294, 4.615, 11.306], [0.512, 7.299, 8.842], [2.409, 1.106, 15.942], [0.296, 9.447, 7.604], [5.799, 5.492, 6.38], [8.42, 5.759, 11.18], [1.49, 9.528, 10.027], [1.617, 0.178, 22.456], [5.452, 8.932, 21.976], [2.758, 3.741, 16.218], [0.249, 0.182, 23.928], [9.708, 1.543, 13.576], [9.454, 1.928, 23.556], [1.616, 7.178, 22.454], [9.454, 8.926, 23.558], [6.509, 5.6, 18.37], [1.497, 3.896, 11.391], [1.378, 0.193, 20.416], [6.627, 7.165, 20.364], [5.497, 7.181, 23.934], [7.863, 7.096, 18.668], [8.309, 0.178, 23.984], [5.193, 5.382, 19.89], [2.729, 1.928, 22.172], [0.183, 5.626, 19.875], [4.139, 7.153, 19.849], [3.907, 3.655, 20.106], [0.25, 7.181, 23.929], [8.309, 3.678, 23.983], [4.201, 8.926, 23.56], [6.866, 7.178, 22.461], [5.056, 6.387, 11.247], [0.202, 5.434, 21.971], [3.138, 0.226, 17.738], [7.977, 1.928, 22.172], [5.136, 6.856, 14.002], [1.423, 1.852, 18.313], [7.614, 3.702, 18.424], [1.616, 3.678, 22.455], [5.368, 8.952, 19.763], [8.308, 7.177, 23.985], [5.497, 0.18, 23.933], [7.978, 5.429, 22.171], [6.521, 3.684, 20.242], [5.132, 1.897, 19.863], [7.98, 8.927, 22.172], [5.498, 3.68, 23.935], [4.201, 5.427, 23.561], [1.389, 5.483, 18.244], [1.098, 3.693, 20.188], [4.202, 1.927, 23.561], [2.855, 7.248, 18.288], [10.489, 7.108, 14.014], [0.202, 8.932, 21.972], [5.451, 5.433, 21.977], [8.931, 5.156, 19.1], [0.249, 3.679, 23.927], [3.056, 3.679, 23.983], [9.162, 4.895, 14.36], [4.113, 0.13, 19.681], [0.122, 1.742, 19.829], [6.628, 0.184, 20.337], [6.866, 0.177, 22.461], [7.0, 8.95, 18.456], [4.192, 8.792, 17.965], [7.995, 0.554, 16.799], [3.057, 0.178, 23.983], [2.545, 3.57, 18.556], [0.202, 1.933, 21.97], [2.73, 8.928, 22.168], [8.859, 2.329, 19.242], [9.453, 5.428, 23.557], [6.865, 3.678, 22.461], [5.45, 1.933, 21.977], [6.141, 1.689, 16.288], [8.546, 6.734, 16.758], [3.056, 7.178, 23.982], [0.444, 9.008, 19.807], [2.729, 5.428, 22.17], [9.639, 1.237, 15.705], [1.155, 4.852, 13.66], [9.932, 5.362, 16.29], [6.386, 9.84, 14.259], [10.147, 9.771, 15.364], [7.822, 0.28, 18.754], [2.1, 10.201, 12.399], [3.967, 5.144, 18.102], [4.869, 0.114, 16.504], [4.549, 4.998, 16.088], [3.966, 2.102, 18.096], [4.672, 2.458, 15.079], [5.606, 5.119, 9.791], [8.084, 2.675, 13.026], [3.5, 6.884, 16.342], [1.51, 7.2, 20.273], [5.082, 8.642, 15.54], [10.124, 8.856, 13.866], [6.206, 3.653, 16.842], [9.584, 7.495, 19.597], [9.563, 10.387, 19.283], [1.691, 9.0, 18.187], [6.525, 1.73, 18.36]]}, "structure_after_r2SCAN": {"cell_angstrom": [10.5, 10.5, 29.0], "elements": "O O Si Si O O O O O Si O O O Si Si Si O O Si O Si O O Si O Si O Si O O O O O O O Si Si O Si O Si Si Si O O O Si Si O Si O O O O Si O O Si O O O O O O Si O O O O O Si O Hf O O O O Hf Hf Hf O O O O O Hf O Hf O Hf O O O O Hf Hf O O Hf O O O Hf Hf Hf O O O O Hf O O Hf O O Hf Hf O O O O O O O O Hf O Hf O O O O Hf O O O Hf Hf O Hf O O Hf O Po O Po O O Ga O O O Po O O Po Po O O Po Ga O O O O O", "tags": "01011100010100111110101100111011011000000010000101000001101110110101001122121222111121212111222212121112122211222112112212211112111212212221121211111111111111111111111", "positions_angstrom": [[4.548, 9.423, 6.056], [9.855, 3.425, 9.165], [1.286, 8.733, 8.665], [0.664, 2.519, 9.567], [9.536, 3.886, 16.857], [3.273, 1.075, 10.378], [8.358, 1.677, 8.226], [8.595, 7.397, 7.52], [8.01, 4.345, 7.332], [4.311, 6.596, 12.592], [7.079, 8.586, 5.567], [0.65, 1.395, 10.742], [4.397, 6.359, 8.443], [4.321, 5.8, 6.947], [8.409, 8.832, 11.316], [6.265, 10.395, 12.594], [8.739, 6.075, 9.636], [7.763, 2.419, 14.919], [3.162, 2.624, 15.313], [0.946, 1.65, 8.208], [9.368, 7.385, 8.924], [2.76, 8.645, 7.978], [5.864, 1.336, 9.435], [10.376, 5.894, 13.332], [8.089, 6.135, 5.34], [7.242, 4.876, 5.987], [3.315, 7.878, 12.383], [4.353, 1.984, 9.57], [7.033, 9.646, 11.368], [6.336, 0.711, 5.084], [9.521, 9.602, 12.17], [3.603, 5.128, 12.61], [6.229, 2.314, 7.124], [8.925, 8.687, 9.777], [6.701, 1.481, 12.398], [0.662, 1.818, 6.598], [0.393, 9.435, 5.99], [3.767, 2.085, 8.058], [6.037, 2.273, 5.526], [2.039, 2.406, 6.022], [8.977, 3.139, 7.795], [6.831, 1.205, 8.124], [1.896, 0.341, 10.893], [0.237, 0.528, 5.692], [6.647, 10.227, 7.503], [4.456, 2.57, 5.385], [3.451, 2.866, 6.641], [3.445, 9.418, 12.916], [1.895, 8.942, 5.549], [2.336, 4.162, 12.824], [9.952, 2.892, 6.513], [6.951, 3.549, 5.015], [3.434, 4.455, 6.923], [9.718, 8.455, 5.397], [8.378, 7.651, 5.932], [4.573, 3.472, 10.24], [1.895, 3.562, 10.045], [3.227, 8.516, 6.404], [3.578, 9.444, 14.512], [2.598, 2.881, 13.758], [4.697, 10.189, 12.238], [3.613, 6.975, 6.076], [8.094, 7.321, 11.858], [9.767, 5.352, 11.928], [6.135, 9.835, 6.006], [7.244, 4.773, 11.317], [0.512, 7.299, 8.842], [2.635, 1.218, 15.949], [0.296, 9.447, 7.604], [5.799, 5.492, 6.38], [8.42, 5.87, 11.216], [1.496, 9.545, 10.016], [1.994, 0.428, 22.43], [5.828, 9.182, 21.951], [2.615, 3.806, 16.316], [0.625, 0.432, 23.903], [9.776, 1.693, 13.54], [9.83, 2.177, 23.53], [1.993, 7.428, 22.429], [9.83, 9.176, 23.533], [6.958, 5.83, 18.435], [1.454, 3.849, 11.42], [1.737, 0.425, 20.414], [7.034, 7.452, 20.355], [5.874, 7.431, 23.909], [8.291, 7.336, 18.662], [8.685, 0.427, 23.958], [5.552, 5.624, 19.846], [3.105, 2.178, 22.146], [0.565, 5.859, 19.855], [4.542, 7.42, 19.87], [4.31, 3.894, 19.991], [0.626, 7.43, 23.903], [8.685, 3.928, 23.957], [4.578, 9.176, 23.534], [7.242, 7.428, 22.435], [5.098, 6.527, 11.13], [0.578, 5.684, 21.946], [3.426, 0.477, 17.726], [8.353, 2.178, 22.147], [5.237, 6.854, 13.874], [1.904, 2.018, 18.368], [8.009, 3.942, 18.384], [1.993, 3.928, 22.429], [5.786, 9.192, 19.726], [8.685, 7.427, 23.96], [5.874, 0.43, 23.908], [8.354, 5.679, 22.146], [6.916, 3.909, 20.231], [5.492, 2.172, 19.824], [8.356, 9.177, 22.147], [5.874, 3.93, 23.909], [4.577, 5.677, 23.535], [1.694, 5.774, 18.171], [1.48, 3.938, 20.116], [4.578, 2.176, 23.536], [3.247, 7.469, 18.285], [10.763, 7.42, 13.592], [0.579, 9.182, 21.946], [5.827, 5.682, 21.952], [9.326, 5.335, 19.154], [0.625, 3.929, 23.901], [3.433, 3.929, 23.957], [9.347, 5.349, 14.47], [4.51, 0.397, 19.633], [0.539, 1.992, 19.806], [7.039, 0.427, 20.316], [7.243, 0.427, 22.436], [7.419, 9.186, 18.428], [4.622, 8.988, 17.951], [8.265, 0.79, 16.726], [3.433, 0.427, 23.958], [2.935, 3.852, 18.329], [0.578, 2.183, 21.944], [3.107, 9.178, 22.143], [9.24, 2.464, 19.162], [9.83, 5.678, 23.531], [7.242, 3.928, 22.435], [5.827, 2.183, 21.951], [6.241, 2.062, 16.322], [9.24, 6.969, 16.889], [3.432, 7.428, 23.956], [0.816, 9.24, 19.779], [3.105, 5.678, 22.145], [9.869, 1.38, 15.656], [1.223, 5.043, 13.588], [10.472, 5.525, 16.265], [6.578, 9.862, 14.075], [10.341, 9.982, 15.203], [8.221, 0.586, 18.734], [2.096, 10.236, 12.404], [4.324, 5.537, 18.072], [5.124, 0.318, 16.476], [5.254, 5.732, 15.997], [4.411, 2.37, 17.937], [4.775, 2.646, 15.125], [5.626, 5.188, 9.793], [8.136, 2.775, 13.038], [3.696, 7.312, 16.248], [1.912, 7.439, 20.244], [5.244, 8.89, 15.613], [10.343, 9.144, 13.658], [6.632, 3.97, 16.822], [9.961, 7.712, 19.683], [9.977, 10.598, 19.183], [2.088, 9.257, 18.195], [6.887, 1.99, 18.349]]}, "run_times": ["melt and quench of 2 cells with the learned potential PET-MAD, 64 runs (167 atoms): 2,151 to 11,276 s each on 4 vCPUs (AMD EPYC, Intel Xeon).", "r²SCAN relaxation, 127 runs (167 atoms): 520 to 3,984 s each on 16 vCPUs (AMD EPYC, Intel Xeon).", "HSE06 single point, 4 runs (167 atoms): 663 to 1,108 s each on 16 vCPUs (AMD EPYC, Intel Xeon)."]}